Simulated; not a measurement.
{"formula": "La3CoAg", "space_group": "C2/m", "property": "orbital make-up of the electronic states", "method": {"name": "r²SCAN, with Löwdin's projections of the states", "program": "our DFT code", "known_error": "In our tests on 61 crystals, our DFT code and VASP agreed within 0.05 eV on a centre and 1 point on a share nine times in ten, but another choice of orbitals often changes a share by 10 to 60% of itself, and typically moves a centre by 0.1 eV, or by 0.3 for an early metal's d and 0.7 for a metal's p."}, "notes": ["Our DFT code projects the states on free atoms' orbitals, made orthogonal by Löwdin's method, and our own script averages over energy, so counts and shares are approximate.", "A shell's centre is the mean energy of the middle 80% of its filled states, over all its element's atoms, and its marks are the means around their 10% and 90% points. Its count includes its share of the bonds, so a formally empty shell has one too.", "Energies are from the Fermi level, and states are counted down to −12 eV, or −17 for La 5d. A shell may have gaps between its marks, so its centre is a mean and needn't be a level. Weight in a distant band can pull a mark far out, and the centre too.", "Densities of states are of both spins, and are converged to about 5%, except beside narrow peaks and in dips. Those at the Fermi level are averaged over about 0.1 eV, so beside a steep edge they take in its tail.", "The rest of the states lies in shells that aren't named, such as most elements' outer s, or in no orbital, as between the atoms. Most metals' empty p shells aren't projected on, so their neighbours' counts and shares take in part of that weight.", "The d shell of La is wide enough to take in part of the neighbours' states, so its weight in the filled states and at the Fermi level can be too high.", "The f shell of La is empty in the free atom, so its count is mixed in from other states, and its weight in the filled states and at the Fermi level depends much on the projection.", "The remaining notes are on the crystal's structure and ground state.", "r²SCAN puts the magnetic metals Cr, Fe and Co too low in energy beside many of their compounds, so one that has been made can seem unstable, most of all where that element is among its competing phases."], "caution": "The crystal's structure or ground state is in some doubt; see the notes after the results.", "structure": {"cell": {"a": 12.39, "b": 5.495, "c": 9.114, "beta": 115.03}, "sites": [["La", "4i", 0.0971, 0, 0.2416], ["La", "4i", 0.1674, 0, 0.6571], ["La", "4i", 0.3754, 0, 0.0917], ["Co", "4i", 0.1274, 0, 0.9406], ["Ag", "4i", 0.4024, 0, 0.5421]], "relaxed_in": "r²SCAN", "starting_structure": "a calculated one from the Alexandria database"}, "values": {"filled_shells": {"La 5d": {"electrons_per_atom": 2.3, "centre_eV": -1.52, "lower_mark_eV": -3.3, "upper_mark_eV": -0.3}, "La 4f": {"electrons_per_atom": 0.2, "centre_eV": -1.3, "lower_mark_eV": -2.9, "upper_mark_eV": -0.2}, "Co 3d": {"electrons_per_atom": 7.9, "centre_eV": -1.71, "lower_mark_eV": -2.3, "upper_mark_eV": -1.2}, "Ag 4d": {"electrons_per_atom": 9.7, "centre_eV": -4.95, "lower_mark_eV": -5.3, "upper_mark_eV": -4.5}}, "states_at_the_fermi_level_per_eV_per_atom": 0.72, "mean_states_per_eV_per_atom_in_ranges_from_the_fermi_level": {"−1.5 to 0 eV": 0.95, "−0.3 to 0 eV": 0.7, "0 to 0.3 eV": 0.88, "0 to 1.5 eV": 1.2}, "shares_at_the_fermi_level_percent": {"La 5d": 64, "Co 3d": 9, "La 4f": 7, "Ag 4d": 1, "the rest": 19}, "states_at_the_fermi_level_per_eV_per_atom_of_its_element": {"La 5d": 0.77, "La 4f": 0.085, "Co 3d": 0.31, "Ag 4d": 0.043}}, "ground_state": {"method": "r²SCAN", "program": "our DFT code", "energy_above_hull_meV_per_atom": 67, "magnetic_order": "none"}, "notes_on_the_results": {"notes": ["Within 1.5 eV of the Fermi level the density of states, per eV and atom and averaged over about 0.1 eV, is highest (2.61) at the lower end of that range. Within 1.5 eV of the Fermi level it is lowest (0.68) at −0.25 eV.", "The remaining notes are on the crystal's structure and ground state.", "The crystal lies 67 meV per atom above another structure of this formula, one built by analogy with a form of La₃RuAg, in space group Pnma."]}, "run_times": {"this_property": ["Our DFT code, r²SCAN single point with density of states (10 atoms, 7×7×7 k-mesh, 13×13×13 k-mesh for the density of states): 91 s on 16 vCPUs (AMD EPYC)."]}}